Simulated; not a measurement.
{"formula": "YSc2Rh3", "space_group": "P4/mmm", "property": "electric field gradients and quadrupole couplings", "method": {"name": "r²SCAN", "program": "dft", "known_error": "In our tests on 74 crystals, 83 quadrupole couplings of various elements lay typically 10% from the measured ones, and within 25% four times in five, though small ones can be far off."}, "notes": ["The gradients are for atoms at rest. Vzz is the tensor's principal value of largest size. A coupling is the size of eQVzz/h, for the isotope's tabulated quadrupole moment Q (Stone, IAEA, INDC(NDS)-0833, 2021). A site's number counts its element's sites in the structure's order."], "caution": "Some of these results are doubtful; see the notes after them.", "values": {"sites": {"Y": {"Vzz_1e21_V_per_m2": -3.53, "asymmetry": 0.0}, "Sc": {"Vzz_1e21_V_per_m2": -0.17, "asymmetry": 0.0, "Vzz_axis": "along c", "isotope": "45Sc", "quadrupole_coupling_size_MHz": 0.918, "highest_NQR_line_MHz": 0.197}, "Rh1": {"Vzz_1e21_V_per_m2": -0.12, "asymmetry": 0.0}, "Rh2": {"Vzz_1e21_V_per_m2": 2.11, "asymmetry": 0.0}}}, "structure": {"cell": {"a": 3.256, "c": 9.987}, "sites": [["Y", "1a", 0, 0, 0], ["Sc", "2g", 0, 0, 0.3395], ["Rh", "1d", 0.5, 0.5, 0.5], ["Rh", "2h", 0.5, 0.5, 0.1842]], "relaxed_in": "r²SCAN", "starting_structure": "a calculated one from the Alexandria database"}, "ground_state": {"method": "r²SCAN", "program": "dft", "energy_above_hull_meV_per_atom": 25, "magnetic_order": "none"}, "notes_on_the_results": {"notes": ["At Sc, a coarser mesh of k-points changes the gradient by 24%.", "At Y, Rh1 and Rh2, a coarser mesh of k-points may change the gradient by up to a quarter, or by 0.04 × 10²¹ V/m² where it is small."]}, "run_times": {"this_property": ["r²SCAN single point with electric field gradients (6 atoms, 3,888 k-points): 12 s on 16 vCPUs (AMD EPYC).", "r²SCAN single point with electric field gradients (6 atoms, 1,800 k-points): 19 s on 4 vCPUs (AMD EPYC).", "Together these used 4.5 vCPU-minutes."]}}